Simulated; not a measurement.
{"formula": "Ce2ZrS5", "space_group": "Pnma", "property": "band gap", "method": {"name": "HSE06, without phonons or spin–orbit coupling", "program": "dft", "known_error": "We have no test on such magnets, and in our tests on 44 magnetic insulators of 3d metals HSE06 missed the measured gap by 0.7 eV on average."}, "notes": ["The remaining notes are on the crystal's structure and ground state.", "r²SCAN leaves the 4f electron of trivalent Ce at the Fermi level, which can make an insulator a metal. A partly filled 4f shell has several states in r²SCAN, and a calculation can end in one that is up to 0.1 eV per atom above the lowest.", "r²SCAN can choose the wrong magnetic order, or give one to a crystal that really has none."], "caution": "The crystal's structure or ground state is in some doubt; see the notes after the results.", "values": {"band_gap_eV": 1.72, "gap_type": "direct", "valence_top_at": "Γ", "conduction_bottom_at": "Γ", "least_direct_gap_eV": 1.72}, "structure": {"cell": {"a": 11.577, "b": 8.107, "c": 7.412}, "sites": [["Ce", "8d", 0.1741, 0, 0.046], ["Zr", "4c", 0.0084, 0.25, 0.5738], ["S", "4c", 0.0037, 0.25, 0.944], ["S", "4c", 0.1882, 0.25, 0.3517], ["S", "4c", 0.2924, 0.25, 0.8306], ["S", "8d", 0.0802, 0.5348, 0.6714]], "relaxed_in": "r²SCAN", "starting_structure": "a calculated one from the Materials Project"}, "ground_state": {"method": "r²SCAN", "program": "dft", "energy_above_hull_meV_per_atom": 0, "band_gap_eV": 0.38, "magnetic_order": "ferromagnetic", "kind_of_order_is_decided_in_this_method": false}, "notes_on_the_results": {"notes": ["Both edges belong to the majority spin.", "The remaining notes are on the crystal's structure and ground state.", "The magnetic order is undecided, since the lowest states are too close to rank with confidence."]}, "run_times": {"this_property": ["HSE06 single point with band energies (32 atoms, 18 k-points, bands at 6 k-points, spin-polarised): 37 min on 32 vCPUs (AMD EPYC)."]}}